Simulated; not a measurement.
{"formula": "BaC2", "space_group": "C2/c", "property": "Seebeck coefficient against doping and temperature", "of": {"carriers": "holes"}, "method": {"name": "Boltzmann equation at a constant relaxation time, on r²SCAN's bands with spin–orbit coupling", "program": "The DFT code and BoltzTraP2 26.3.1", "known_error": "In our only tests with gaps over 1 eV in r²SCAN, on three oxides and TiCoSb, whose gaps reach 2.2 eV, it fell short of all 14 measured coefficients, typically by a third."}, "notes": ["BoltzTraP2 interpolated the bands from 406 k-points that symmetry leaves distinct, and misses further points near the edges by about 1 meV.", "Each mass is that of one parabolic band with as many holes and the same conductivity or Seebeck coefficient.", "The values without an axis are for grains of all orientations side by side. In so low a symmetry the axes are the conductivity's principal ones, which are found anew at each doping and temperature.", "While one sign of carrier conducts, the coefficient depends on how the relaxation time changes with energy, and not on its length. The second set of values has scattering in proportion to the density of states, which in doped crystals missed measurements by more, nearly always falling short, and sometimes had the wrong sign.", "Doping only moves the Fermi level in the static crystal's bands, which is crude at 10²¹ per cm³. Phonon drag and polarons are left out, and whether the crystal can be so doped or so heated isn't calculated.", "The remaining notes are on the crystal's structure and ground state.", "The gap in r²SCAN is typically 20 to 30% too narrow, by our tests."], "caution": "Some of these results are doubtful; see the notes after them.", "values": {"net_doping_per_cm3": [1e+18, 1e+19, 1e+20, 1e+21], "seebeck_coefficient_microvolt_per_K": {"300 K": [748, 549, 351, 161], "600 K": [821, 623, 424, 229], "900 K": [859, 660, 462, 265]}, "seebeck_coefficient_with_scattering_by_density_of_states_microvolt_per_K": {"300 K": [700, 502, 304, 106], "600 K": [772, 573, 375, 182], "900 K": [832, 634, 436, 243]}, "seebeck_coefficient_by_axis_microvolt_per_K": {"best conducting": {"300 K": [748, 550, 351, 158], "600 K": [816, 617, 419, 223], "900 K": [855, 656, 458, 261]}, "second": {"300 K": [740, 542, 344, 158], "600 K": [817, 618, 421, 227], "900 K": [858, 659, 461, 266]}, "third": {"300 K": [758, 560, 362, 170], "600 K": [834, 636, 437, 240], "900 K": [865, 667, 468, 269]}}, "conductivity_over_relaxation_time_1e18_per_ohm_m_s": {"300 K": [0.0079, 0.079, 0.79, 8.1], "600 K": [0.0065, 0.065, 0.65, 6.2], "900 K": [0.0052, 0.052, 0.52, 5.0]}, "conductivity_over_relaxation_time_by_axis_1e18_per_ohm_m_s": {"best conducting": {"300 K": [0.0096, 0.097, 0.97, 9.9], "600 K": [0.0078, 0.078, 0.78, 7.4], "900 K": [0.0061, 0.061, 0.61, 5.8]}, "second": {"300 K": [0.0083, 0.083, 0.83, 8.2], "600 K": [0.0066, 0.065, 0.65, 6.2], "900 K": [0.0052, 0.052, 0.52, 5.0]}, "third": {"300 K": [0.0057, 0.057, 0.58, 6.1], "600 K": [0.0052, 0.052, 0.52, 5.1], "900 K": [0.0044, 0.044, 0.44, 4.2]}}, "fermi_level_below_the_valence_band_top_eV": {"300 K": [-0.16, -0.1, -0.04, 0.04], "600 K": [-0.38, -0.26, -0.14, -0.01], "900 K": [-0.62, -0.44, -0.26, -0.08]}, "conductivity_mass_in_electron_masses": {"300 K": [3.6, 3.6, 3.6, 3.5], "600 K": [4.3, 4.3, 4.3, 4.5], "900 K": [5.4, 5.4, 5.4, 5.6]}, "seebeck_mass_in_electron_masses": {"300 K": [7.2, 7.2, 7.1, 6.8], "600 K": [6.3, 6.3, 6.3, 6.1], "900 K": [5.6, 5.6, 5.6, 5.5]}, "highest_power_factor_over_relaxation_time_1e10_W_per_m_K2_s": {"300 K": 21, "600 K": 33, "900 K": 35}, "doping_at_that_power_factor_per_cm3": {"300 K": 1e+21, "600 K": 1e+21, "900 K": 1e+21}, "seebeck_coefficient_at_that_power_factor_microvolt_per_K": {"300 K": 161, "600 K": 229, "900 K": 265}, "gap_of_these_bands_eV": 2.33}, "structure": {"cell": {"a": 7.572, "b": 4.78, "c": 8.185, "beta": 108.81}, "sites": [["Ba", "4e", 0, 0.1864, 0.25], ["C", "8f", 0.2323, 0.3495, 0.9472]], "relaxed_in": "r²SCAN", "starting_structure": "a calculated one from the Materials Project"}, "ground_state": {"method": "r²SCAN", "program": "dft", "energy_above_hull_meV_per_atom": 44, "magnetic_order": "none"}, "notes_on_the_results": {"notes": ["The bands have a gap of 2.33 eV, against a gap of 2.33 eV without spin–orbit coupling.", "Within 0.3 eV of their top, the valence bands have maxima at the zone-boundary point k = (0.5, 0.5, −0.5) (2 valleys), at a point near k = (1, 0.17, 0) (one valley, 0.07 eV lower), at a point near k = (0.06, 0.23, −0.06) (2 valleys, 0.10 eV lower) and at a point near k = (0, 0.56, 0.5) (2 valleys, 0.18 eV lower). Here k is in the reciprocal axes of the conventional cell. Valleys with a barrier of under 15 meV between them count as one.", "The highest power factor is sought among the dopings of 10¹⁷ to 10²¹ per cm³ that give the coefficient the carriers' own sign, and leave the Fermi level within 0.5 eV of the gap. At 300, 600 and 900 K it is still rising at one of those limits."]}, "run_times": {"this_property": ["r²SCAN+SOC single point with band energies, 3 runs (6 atoms, 75 k-points): from 7 s (bands at 82 k-points) to 16 s (bands at 279 k-points) on 16 vCPUs (AMD EPYC), summing to 33 s.", "BoltzTraP2, band interpolation and Boltzmann transport (6 atoms, 7 bands, 406 irreducible k-points): 8 s on 4 vCPUs (AMD EPYC).", "BoltzTraP2, band interpolation and search for valleys (6 atoms, 7 bands, 406 irreducible k-points): 5 s on 4 vCPUs (AMD EPYC).", "Together these used 9.7 vCPU-minutes."]}}